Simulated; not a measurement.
{"formula": "C18H14Cl2N2Pd", "space_group": "C2/c", "property": "effective masses", "method": {"name": "r²SCAN+rVV10 without spin–orbit coupling or phonons, as the bare bands' conductivity masses, averaged over each edge's carriers at 300 K", "program": "The DFT code and BoltzTraP2 26.3.1"}, "notes": ["A carrier's mass is the harmonic mean over directions.", "The distance to the next band is the least at one k-point, among the states within 0.1 eV of the edge.", "A density-of-states mass gives the effective density of states at 300 K, and can lie under the conductivity mass where a band isn't parabolic.", "Values are capped at 50 mₑ. A heavier mass is only rough, and the interpolation's noise can make it far too light.", "Coordinates of k are in the reciprocal axes of the conventional cell.", "The remaining notes are on the crystal's structure and ground state.", "In a crystal of molecules, the gap in r²SCAN+rVV10 was typically 35 to 45% narrower than by G₀W₀ in our tests."], "caution": "Some of these results are doubtful; see the notes after them.", "values": {"electron_mass_mₑ": 4.8, "electron_masses_by_direction_mₑ": {"at 8° from c": 3.7, "along b": 4.3, "at 8° from the normal to the bc plane": 8.6}, "electron_density_of_states_mass_mₑ": 7.3, "effective_density_of_conduction_states_at_300_K_per_cm3": 4.9e+20, "conduction_bottom_at": "Γ", "distance_to_the_next_conduction_band_eV": 0.0, "hole_mass_mₑ": 19, "hole_masses_by_direction_mₑ": {"along c": 6.7, "normal to the bc plane": "over 50", "along b": "over 50"}, "hole_density_of_states_mass_mₑ": 16, "effective_density_of_valence_states_at_300_K_per_cm3": 1.6e+21, "valence_top_at": "near k = (1, 0.27, 0)", "distance_to_the_next_valence_band_eV": 0.0}, "structure": {"cell": {"a": 16.123, "b": 6.798, "c": 15.808, "beta": 117.44}, "sites": [["N", "8f", 0.1091, 0.1848, 0.0337], ["H", "8f", 0.021, 0.3896, 0.9405], ["H", "8f", 0.0509, 0.5077, 0.713], ["H", "8f", 0.0818, 0.1712, 0.7855], ["H", "8f", 0.1426, 0.3571, 0.4779], ["H", "8f", 0.1591, 0.1541, 0.6238], ["H", "8f", 0.1791, 0.2563, 0.2581], ["H", "8f", 0.1915, 0.0643, 0.4], ["Pd", "4a", 0, 0, 0], ["C", "8f", 0.0925, 0.3605, 0.9931], ["C", "8f", 0.1206, 0.4629, 0.7646], ["C", "8f", 0.1371, 0.2791, 0.805], ["C", "8f", 0.1621, 0.5032, 0.015], ["C", "8f", 0.1942, 0.4008, 0.2908], ["C", "8f", 0.1978, 0.1359, 0.1001], ["C", "8f", 0.2163, 0.051, 0.6433], ["C", "8f", 0.228, 0.2256, 0.874], ["C", "8f", 0.2482, 0.04, 0.9186], ["Cl", "8f", 0.0102, 0.1096, 0.3668]], "relaxed_in": "r²SCAN+rVV10", "starting_structure": "a measured one from the Crystallography Open Database"}, "ground_state": {"method": "r²SCAN+rVV10", "program": "dft", "energy_above_hull_meV_per_atom": 204, "magnetic_order": "none"}, "notes_on_the_results": {"notes": ["Holes, whose edge lies at a point near k = (1, 0.27, 0): 6.74 mₑ along c, 210 normal to the bc plane and 570 along b, with a harmonic mean of 19.4. Their density-of-states mass, with all bands and valleys, is 16.0 mₑ. At the edge's own wavevector, the next band lies 0.08 eV lower. Among the states within 0.1 eV of the edge, that vertical distance falls to zero.", "HSE06 puts the conduction bottom at zone-boundary point k = (0.5, 0.5, −0.5), so the electrons' masses may differ from these.", "HSE06 puts the valence top at zone-boundary point k = (1, 0, 0), so the holes' masses may differ from these.", "A check of the slopes at some points suggests that the interpolation makes the holes about 11% too heavy."], "on_the_method": {"known_error": "We have no test on crystals of molecules or on bands as narrow as its electrons' and holes', whose masses depend strongly on the functional, and whose real carriers often hop as small polarons."}}, "run_times": {"this_property": ["r²SCAN+rVV10 single point with band energies, 6 runs (74 atoms, 15 k-points): from 11 s (bands at 1 k-point) to 2.5 min (bands at 320 k-points) on 16 vCPUs, summing to 5.8 min.", "BoltzTraP2, band interpolation and Boltzmann transport (74 atoms, 13 bands, 452 irreducible k-points): 4 s on 4 vCPUs (Intel Xeon).", "Together these used 94 vCPU-minutes."]}}